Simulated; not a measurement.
{"material": "Fm-3m ZrN(100) on P4/nmm ZrS(001)", "family": "joints between two conductors", "design": {"substrate": "ZrS", "film": "ZrN", "fit": 1}, "method": "One abrupt interface between two stoichiometric slabs in vacuum, at 0 K, with the film strained to the substrate. Indices are on the axes of each space group's standard setting. Each crystal was relaxed beforehand in r²SCAN+rVV10 in VASP. The learned potential PET-MAD ranked its faces and endings, and with D3 chose the arrangement, and but for magnetic metals and some other magnets set the film's thinning and inner displacements and each slab's far face, which DFT holds as they are. r²SCAN+rVV10 in our DFT code (PAW, 480 eV, dipole correction) relaxed up to 6 Å on each side of the interface, and the same atoms of each slab alone, for up to three pairs of endings. The values are those of the pair with the highest work of separation less the cost of its two cuts, which is the potential's less what the bare slabs gain in DFT.", "check_against_measurements": {"summary": "The works were compared with published values for 30 pairs. The 6 pairs of solid elements, whose values rest on estimated surface energies, were 0.27 J/m² off (root mean square), but the 24 of a metal on a carbide, nitride or boride, mostly measured as liquid drops and then raised by 28% (the median by which the solid metals' calculated surface energies exceed their liquids' measured surface tensions), were 1.3 J/m² too high on average, and their differences hardly beat predicting none (1.15 against 1.26 J/m²). The work functions of 41 faces, nearly all of elements, were 0.31 eV off, and 0.11 eV too low on average. Works between other compounds, and the distance, are unchecked. About a fifth of the library was added after this comparison: most of its magnets, ordered alloys and semimetals, every crystal of over 24 atoms, and those with Pr, Nd or a noble gas.", "properties": {"work of separation": {"bar": "missed, with an error in a change of 1.18 J/m², against a bar of 0.45 and 1.44 for predicting no change", "least_change_taken_as_resolved": "1.45 J/m²"}, "contact potential": {"bar": "missed, with an error in a change of 0.41 eV, against a bar of 0.30 and 0.82 for predicting no change", "least_change_taken_as_resolved": "0.45 eV"}}}, "warnings": ["Nothing tests how far the two crystals would react in time, or whether this interface could be grown. Other faces, endings or oxygen contents can give very different values."], "substrate": {"formula": "ZrS", "space_group": "P4/nmm", "lattice_lengths_A": [3.592, 3.592, 5.526], "face": "(001)", "cells_in_the_ending": 1, "outer_planes_before_relaxing": "S, Zr at 0.6 Å, Zr at 2.7 Å", "on_the_relaxed_bare_face": "each element's outermost atom lies at a depth of 0.0 Å for S and 0.7 Å for Zr", "bare_work_function_eV": 3.38}, "film": {"formula": "ZrN", "space_group": "Fm-3m", "lattice_lengths_A": [4.58, 4.58, 4.58], "face": "(100)", "cells_in_the_ending": 1, "outer_planes_before_relaxing": "ZrN, ZrN at 2.3 Å", "on_the_relaxed_bare_face": "each element's outermost atom lies at a depth of 0.0 Å for N and 0.1 Å for Zr", "note": "The lattice lengths are the unstrained crystal's, and the bare levels the strained film's.", "bare_work_function_eV": 2.11}, "fit": "5 cells of ZrN(100) on 4 of ZrS(001), with [031] along [100], in 51.6 Å² and 108 atoms; the film is strained by −0.8% and −0.8% in the plane and +0.5% along its normal", "values": {"work_of_separation_J_per_m2": 1.04, "shortest_distance_across_A": 2.77, "contact_potential_eV": -1.28}, "standard_errors": {}, "definitions": {"work_of_separation_J_per_m2": "The energy to part the interface into two relaxed slabs, with the film still strained.", "shortest_distance_across_A": "The shortest distance between an atom of the substrate and one of the film.", "contact_potential_eV": "The film's work function less the substrate's, on the bare faces that join."}, "search": ["the learned potential PET-MAD, with D3's dispersion, relaxed 32 placings, and has a work of separation of 0.91 J/m² for this one", "ZrS ends, before relaxing and in one cell of its face, in S, Zr at 0.6 Å, Zr at 2.7 Å", "ZrN ends, before relaxing and in one cell of its face, in ZrN, ZrN at 2.3 Å"], "other_endings": [], "bonding": "shortest distance across 2.77 Å (Zr–S, the film's atom first); contacts within 1.17 times their covalent radii and 0.7 Å of both atoms' shortest: Zr–S 7.8 per nm² at 2.77–2.79 Å, Zr–Zr 1.9 per nm² at 3.52 Å", "structure": {"cell_A": [[7.184, 0.0, 0.0], [0.0, 7.184, 0.0], [0.0, 0.0, 43.2]], "symbols": "S Zr Zr S S Zr Zr S S Zr Zr S S Zr Zr S S Zr Zr S S Zr Zr S S Zr Zr S S Zr Zr S S Zr Zr S S Zr Zr S S Zr Zr S S Zr Zr S Zr N Zr N Zr N Zr N Zr N Zr N Zr N Zr N Zr N Zr N Zr N Zr N Zr N Zr N Zr N Zr N Zr N Zr N Zr N Zr N Zr N Zr N Zr N Zr N Zr N Zr N Zr N Zr N Zr N Zr N", "substrate_atoms": 48, "positions_from_the_learned_potential_A": [[1.79, 7.17, 7.08], [7.18, 1.79, 7.8], [1.8, 7.17, 9.75], [0.0, 1.79, 10.46], [1.8, 0.0, 12.78], [0.0, 1.8, 13.4], [1.8, 0.0, 15.47], [0.0, 1.8, 16.09], [1.8, 0.0, 18.4], [0.0, 1.82, 19.08], [1.79, 0.01, 21.01], [0.04, 1.83, 21.77], [1.79, 3.58, 7.08], [7.18, 5.38, 7.8], [1.8, 3.58, 9.75], [0.0, 5.38, 10.46], [1.8, 3.59, 12.78], [0.0, 5.39, 13.4], [1.8, 3.59, 15.47], [0.0, 5.39, 16.09], [1.8, 3.6, 18.39], [7.17, 5.39, 19.08], [1.79, 3.6, 21.04], [7.16, 5.44, 21.78], [5.38, 7.17, 7.08], [3.59, 1.79, 7.8], [5.39, 7.17, 9.75], [3.59, 1.79, 10.46], [5.39, 0.0, 12.78], [3.59, 1.8, 13.4], [5.39, 0.0, 15.47], [3.59, 1.8, 16.09], [5.39, 0.0, 18.39], [3.61, 1.8, 19.08], [5.38, 0.01, 21.04], [3.61, 1.76, 21.77], [5.38, 3.58, 7.08], [3.59, 5.38, 7.8], [5.39, 3.58, 9.75], [3.59, 5.38, 10.46], [5.39, 3.59, 12.78], [3.59, 5.39, 13.4], [5.39, 3.59, 15.47], [3.59, 5.39, 16.09], [5.39, 3.6, 18.41], [3.6, 5.37, 19.08], [5.38, 3.6, 21.08], [3.54, 5.37, 21.77], [5.37, 3.61, 35.91], [0.35, 2.89, 36.12], [6.09, 5.76, 33.72], [5.37, 3.6, 33.75], [5.37, 3.61, 31.44], [3.22, 4.32, 31.44], [6.09, 5.76, 29.14], [5.37, 3.61, 29.14], [5.37, 3.6, 26.82], [6.1, 5.76, 26.78], [6.12, 5.76, 24.55], [5.37, 3.61, 24.47], [6.81, 0.73, 35.91], [1.78, 0.01, 36.12], [0.34, 2.89, 33.72], [6.81, 0.73, 33.75], [6.81, 0.73, 31.44], [4.66, 1.45, 31.44], [0.35, 2.89, 29.14], [6.81, 0.73, 29.14], [6.79, 0.74, 26.85], [0.34, 2.88, 26.77], [0.35, 2.86, 24.55], [6.81, 0.72, 24.6], [2.5, 2.17, 35.91], [4.66, 1.45, 36.12], [3.22, 4.32, 33.72], [2.5, 2.17, 33.75], [2.5, 2.17, 31.44], [0.35, 2.89, 31.44], [3.22, 4.32, 29.14], [2.5, 2.17, 29.14], [2.5, 2.18, 26.86], [3.22, 4.33, 26.78], [3.22, 4.36, 24.55], [2.48, 2.17, 24.6], [3.94, 6.48, 35.91], [6.09, 5.76, 36.12], [4.65, 1.45, 33.72], [3.94, 6.48, 33.75], [3.94, 6.48, 31.44], [1.78, 0.01, 31.44], [4.66, 1.45, 29.14], [3.94, 6.48, 29.14], [3.95, 6.47, 26.86], [4.65, 1.45, 26.77], [4.62, 1.45, 24.55], [3.94, 6.5, 24.6], [1.06, 5.04, 35.91], [3.22, 4.33, 36.12], [1.78, 0.01, 33.72], [1.06, 5.04, 33.75], [1.06, 5.04, 31.44], [6.09, 5.76, 31.44], [1.78, 0.01, 29.14], [1.06, 5.04, 29.14], [1.06, 5.02, 26.86], [1.78, 0.01, 26.82], [1.78, 0.01, 24.68], [1.08, 5.04, 24.6]], "relaxed_positions_A": [[1.79, 7.17, 7.08], [7.18, 1.79, 7.8], [1.8, 7.17, 9.75], [0.0, 1.79, 10.46], [1.8, 0.0, 12.78], [0.0, 1.8, 13.4], [1.8, 0.0, 15.47], [0.0, 1.8, 16.09], [1.9, -0.01, 18.29], [0.12, 1.8, 18.84], [1.65, 0.02, 20.84], [-0.07, 1.84, 21.62], [1.79, 3.58, 7.08], [7.18, 5.38, 7.8], [1.8, 3.58, 9.75], [0.0, 5.38, 10.46], [1.8, 3.59, 12.78], [0.0, 5.39, 13.4], [1.8, 3.59, 15.47], [0.0, 5.39, 16.09], [1.9, 3.58, 18.28], [7.29, 5.37, 18.83], [1.65, 3.64, 20.86], [7.06, 5.44, 21.63], [5.38, 7.17, 7.08], [3.59, 1.79, 7.8], [5.39, 7.17, 9.75], [3.59, 1.79, 10.46], [5.39, 0.0, 12.78], [3.59, 1.8, 13.4], [5.39, 0.0, 15.47], [3.59, 1.8, 16.09], [5.49, -0.01, 18.28], [3.73, 1.79, 18.86], [5.26, 0.0, 20.86], [3.51, 1.77, 21.61], [5.38, 3.58, 7.08], [3.59, 5.38, 7.8], [5.39, 3.58, 9.75], [3.59, 5.38, 10.46], [5.39, 3.59, 12.78], [3.59, 5.39, 13.4], [5.39, 3.59, 15.47], [3.59, 5.39, 16.09], [5.48, 3.58, 18.29], [3.71, 5.36, 18.85], [5.24, 3.62, 20.89], [3.45, 5.39, 21.62], [5.3, 3.62, 35.65], [0.28, 2.9, 35.85], [6.02, 5.77, 33.45], [5.3, 3.62, 33.49], [5.3, 3.62, 31.17], [3.15, 4.34, 31.17], [6.02, 5.77, 28.87], [5.3, 3.62, 28.87], [5.3, 3.62, 26.57], [6.03, 5.77, 26.5], [6.04, 5.8, 24.18], [5.3, 3.62, 24.22], [6.74, 0.74, 35.65], [1.71, 0.03, 35.85], [0.27, 2.9, 33.45], [6.74, 0.74, 33.49], [6.74, 0.74, 31.17], [4.59, 1.46, 31.17], [0.28, 2.9, 28.87], [6.74, 0.74, 28.87], [6.72, 0.75, 26.57], [0.27, 2.89, 26.49], [0.3, 2.88, 24.17], [6.75, 0.73, 24.37], [2.43, 2.18, 35.65], [4.59, 1.46, 35.85], [3.15, 4.33, 33.45], [2.43, 2.18, 33.49], [2.43, 2.18, 31.17], [0.28, 2.9, 31.17], [3.15, 4.34, 28.87], [2.43, 2.18, 28.87], [2.43, 2.2, 26.57], [3.15, 4.34, 26.49], [3.12, 4.35, 24.18], [2.41, 2.17, 24.37], [3.87, 6.49, 35.65], [6.02, 5.77, 35.85], [4.58, 1.46, 33.45], [3.87, 6.49, 33.49], [3.87, 6.49, 31.17], [1.71, 0.02, 31.17], [4.59, 1.46, 28.87], [3.87, 6.49, 28.87], [3.88, 6.49, 26.57], [4.58, 1.47, 26.49], [4.57, 1.44, 24.17], [3.85, 6.51, 24.37], [0.99, 5.05, 35.65], [3.15, 4.34, 35.85], [1.71, 0.02, 33.45], [0.99, 5.05, 33.49], [0.99, 5.05, 31.17], [6.02, 5.77, 31.17], [1.71, 0.02, 28.87], [0.99, 5.05, 28.87], [0.99, 5.04, 26.57], [1.71, 0.02, 26.55], [1.71, 0.02, 24.36], [1.01, 5.07, 24.38]], "largest_force_eV_per_A": 0.028}, "run_times": ["structure search with the learned potential PET-MAD and D3 (108 atoms): 85 s on 16 vCPUs (AMD EPYC).", "r²SCAN+rVV10 relaxation of a slab in our DFT code, 3 runs (48 to 108 atoms): 91 to 320 s each on 16 vCPUs (AMD EPYC, Intel Xeon).", "r²SCAN+rVV10 single point of a slab in our DFT code, 3 runs (48 to 108 atoms): 24 to 231 s each on 16 vCPUs (AMD EPYC)."]}